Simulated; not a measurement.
{"formula": "InAl7N8", "space_group": "Cm", "property": "a dopant's or impurity's charge states, levels and formation energy", "of": {"defect": "Zr on Al's site", "site": ["Al", "4b", 0.3373, 0.2498, 0.1753]}, "series": ["Guests on Al's site in InAl7N8 (Cm)", "Zr on Al's site in different crystals"], "results": {"r²SCAN": {"method": {"name": "r²SCAN supercell at one k-point, searched from several starting structures in PBEsol, corrected for its size, and set against HSE06's band edges, with the energies of the states that are stable or nearly so from a larger supercell of 128 atoms", "program": "VASP 6.6.1 for the supercells and the alignment of the band edges, and our DFT code for the host's permittivities, gap in HSE06 and competing phases, with our own scripts for the search, the relaxations and the size correction", "known_error": "As it's run here, against 33 measured levels of 4d and 5d metals on a site (21 in Si or Ge), this method was 0.18 eV off on average, or 14% of the gap (35% at worst), and mostly too high, where guessing mid-gap is 26% off. Any that it didn't find in the gap (5) count as at its edge. That passed our mark. As it's run here, 16 levels of single donors were 0.12 eV from measured ones on average, or 39% of their mean depth. It gave no value for 4 more, which may be the harder ones. The tests of the method as it's run here weren't blind: the calculation, and our rules for which values count, were refined after results on those cases had been seen, though nothing was fitted to them. With earlier builds and no larger supercell, a blind test missed our pass mark on 20 donors, whose depths were 0.15 eV from measured ones on average (75% of the mean depth). Formation energies were checked only for 8 interstitial 3d metals in Si, and were 0.43 eV (16%) from measured ones on average, and mostly too low.", "formation_energies": "They are VASP's, all lowered by 0.04 eV, which is our DFT code's difference from it on single points at a charge of +1, each with its own elements. That is because VASP's PAW files here are lighter."}, "values": {"host_band_gap_in_HSE06_eV": 4.53, "stable_charges": [1, 0], "further_charges_may_be_stable": true, "transition_levels": [{"charges": "+1/0", "rests_on": "the carrier's orbital in the distorted cell without it, which avoids self-interaction", "above_valence_band_eV": 3.89, "below_conduction_band_eV": 0.64, "kind": "electron localised at the defect"}], "formation_energy_with_fermi_level_at_valence_band_top_eV": {"+1": -1.19, "0": 2.7, "-1": 8.01}, "formation_energy_with_fermi_level_in_mid_gap_eV": 1.08, "growth_for_these_energies": {"chemical_potentials_from_elements_at_0_K_eV": {"Zr": -3.96, "Al": -3.06}, "in_equilibrium_with": ["the phases into which the crystal would decompose, in its place", "elemental In", "solid InN from the Materials Project", "solid AlN from the Materials Project", "solid Zr₃N₄ from the Materials Project"]}, "unpaired_electrons": {"+1": 0, "0": 1}, "capture_of_a_carrier": {"charge_before": 0, "captures": "hole", "zero_phonon_line_eV": 3.89, "relaxation_energy_eV": 0.77, "mean_phonon_energy_meV": 73, "huang_rhys_factor": 10.7, "classical_barrier_to_nonradiative_capture_eV": 3.13, "emission_peak_if_radiative_eV": 3.11, "emission_width_at_300_K_eV": 0.59}}, "bader_charges": {"method": "Bader's partition of r²SCAN's density in our DFT code, on VASP's structures and spins, in units of e. They are usually much smaller than formal charges.", "by_the_cell's_charge": {"+1": {"guest": 2.31, "atom_that_it_replaces": 2.5, "nearest_neighbours": [{"element": "N", "count": 4, "mean_charge": -2.16, "in_the_perfect_crystal": -2.38}]}}}, "second_code": {"method": "Our DFT code repeated the stable states in r²SCAN as single points on VASP's structures and spins, with its own PAW files and its own energies of the elements. It then searched each for a lower electronic state, with the spin free and the atoms held. The structures, the band edges, any change in a larger supercell and any hydrogen-like estimate are taken from the first calculation, so those aren't checked. For a localised carrier only the closed shell at its structure was repeated, since its energy is taken from that.", "levels_above_valence_band": {"(+1/0)": {"VASP_eV": 3.89, "dft_eV": 3.91, "difference_as_percent_of_the_gap": 0.4}}, "formation_energy_from_the_elements_in_mid_gap": {"VASP_eV": 0.22, "dft_eV": 0.18, "difference_as_percent": -16.1}, "search_by_charge": {"+1": "It found no state more than 0.05 eV lower."}}}, "HSE06": {"method": {"name": "HSE06 supercell at one k-point, with the atoms relaxed from where r²SCAN left them after a search in PBEsol, and corrected for its size, with r²SCAN's changes of energy in a larger supercell of 128 atoms", "program": "Our DFT code, after the semilocal runs in VASP 6.6.1, with our own scripts for the search, the relaxations and the size correction", "known_error": "As it's run here, against 33 measured levels of 4d and 5d metals on a site (21 in Si or Ge), this method was 0.12 eV off on average, or 10% of the gap (32% at worst), and mostly too high, where guessing mid-gap is 26% off. Any that it didn't find in the gap (6) count as at its edge. That passed our mark. As it's run here, 19 levels of single donors were 0.10 eV from measured ones on average, or 32% of their mean depth. It gave no value for 1 more, which may be the harder ones. The tests of the method as it's run here weren't blind: the calculation, and our rules for which values count, were refined after results on those cases had been seen, though nothing was fitted to them. With an earlier build of VASP, no larger supercell and the atoms held, a blind test missed our pass mark on 20 donors, whose depths were 0.13 eV from measured ones on average (59% of the mean depth)."}, "values": {"host_band_gap_eV": 4.54, "stable_charges": [1, 0], "further_charges_may_be_stable": true, "transition_levels": [{"charges": "+1/0", "above_valence_band_eV": 4.23, "below_conduction_band_eV": 0.31}], "capture_of_a_carrier": {"charge_before": 0, "captures": "hole", "zero_phonon_line_eV": 4.23, "relaxation_energy_eV": 0.86, "mean_phonon_energy_meV": 72, "huang_rhys_factor": 12.0, "classical_barrier_to_nonradiative_capture_eV": 3.31, "emission_peak_if_radiative_eV": 3.37, "emission_width_at_300_K_eV": 0.62}}}, "DD-RSH-CAM": {"method": {"name": "DD-RSH-CAM supercell at one k-point, with the atoms relaxed from where r²SCAN left them after a search in PBEsol, and corrected for its size, with r²SCAN's changes of energy in a larger supercell of 128 atoms", "program": "Our DFT code, after the semilocal runs in VASP 6.6.1, with our own scripts for the search, the relaxations and the size correction", "known_error": "As it's run here, against 31 measured levels of 4d and 5d metals on a site (21 in Si or Ge), this method was 0.17 eV off on average, or 13% of the gap (32% at worst), and mostly too high, where guessing mid-gap is 25% off. Any that it didn't find in the gap (6) count as at its edge. That passed our mark. It gave no value for 2 more. As it's run here, 20 levels of single donors were 0.15 eV from measured ones on average, or 50% of their mean depth, and mostly too deep. The tests of the method as it's run here weren't blind: the calculation, and our rules for which values count, were refined after results on those cases had been seen, though nothing was fitted to them. With an earlier build of VASP, no larger supercell and the atoms held, a blind test missed our pass mark on 17 donors, whose depths were 0.19 eV from measured ones on average (79% of the mean depth)."}, "values": {"host_band_gap_eV": 5.22, "stable_charges": [1, 0], "further_charges_may_be_stable": true, "transition_levels": [{"charges": "+1/0", "above_valence_band_eV": 4.78, "below_conduction_band_eV": 0.44}], "capture_of_a_carrier": {"charge_before": 0, "captures": "hole", "zero_phonon_line_eV": 4.78, "relaxation_energy_eV": 0.88, "mean_phonon_energy_meV": 73, "huang_rhys_factor": 12.2, "classical_barrier_to_nonradiative_capture_eV": 4.28, "emission_peak_if_radiative_eV": 3.89, "emission_width_at_300_K_eV": 0.63}}}}, "agreement": "The functionals r²SCAN, HSE06 and DD-RSH-CAM agree that this defect can turn positive (a donor level), and that it is stable at a charge of +1 and 0. A level counts here however deep it is, and needn't dope the crystal. Further charges may be stable in each. The one level that can be compared is (+1/0): r²SCAN, HSE06 and DD-RSH-CAM put it 86%, 93% and 92% of the way up their gaps, and differ by 7% of the gap. These results aren't independent: the hybrids start from r²SCAN's structures and spins, or from each other's, and try no other charge, and r²SCAN takes HSE06's band edges.", "formation_energy_from_the_elements_in_mid_gap": {"about": "The guest comes from its element at 0 K, and any atom that it replaces returns to its own, so no compound limits their chemical potentials. The Fermi level is in the middle of HSE06's gap, and each method has its own lowest charge there. The elements have r²SCAN's structures and magnetic orders in each method, but for weak moments and moves worth under 0.05 eV, and any change that r²SCAN found in a larger supercell is added in each. Unless it's noted otherwise, the r²SCAN and rev-vdW-DF2 values are VASP's, shifted by our DFT code's difference from it on single points in r²SCAN. The HSE06 value comes from the same code and supercells as its levels, with no dispersion forces. The rev-vdW-DF2 value comes from single points in VASP on r²SCAN's structures and spins, at each charge within 0.5 eV of the lowest in r²SCAN. HSE06's and rev-vdW-DF2's formation energies haven't been checked against measurements. HSE06's value rests on elemental Zr, and a hybrid is poorly suited to a metal with partly filled d bands.", "r²SCAN": {"program": "VASP, shifted towards our DFT code", "charge": 1, "energy_eV": 0.18}, "HSE06": {"program": "our DFT code", "charge": 1, "energy_eV": 0.18, "by_charge_with_fermi_level_at_valence_band_top_eV": {"+1": -2.09, "0": 2.14}}, "rev-vdW-DF2": {"program": "VASP, shifted towards our DFT code", "charge": 1, "energy_eV": 0.41}, "agreement": {"on_the_sign": "they agree", "spread_eV": 0.23, "spread_as_percent_of_the_mean_size": 90}}, "explaining_quantities": {"about": "These are for the first supercell, and the charges that came out stable, except those whose energy is only an estimate. Each functional relaxes from the last one's structure, and stops once it's predicted to gain under 8 meV more (16 in r²SCAN, after its first step), so distances may be a few hundredths of an Å off its own minimum, or still the last one's. One k-point can split bonds that should be equal, by as much as 6% for a soft centre in a narrow gap, and so a splitting of that size doesn't show a real distortion. A guest's move off its site may be false too. Orbitals are Kohn–Sham ones at the supercell's one k-point, which misses the band edges, and count from that functional's own valence-band top with no correction for the cell's charge, so they aren't transition levels. The nearest atoms needn't all be bonded.", "host_band_edges_on_r²SCAN's_structure_with_the_mean_potentials_aligned": {"r²SCAN": {"valence_band_top_eV": 0.0, "conduction_band_bottom_eV": 3.81}, "HSE06": {"valence_band_top_eV": -0.63, "conduction_band_bottom_eV": 3.9}}, "host_static_permittivity_in_r²SCAN_principal_values": [8.3, 8.3, 9.5], "r²SCAN": {"moments_and_shares": "within VASP's atomic spheres", "nearest_atoms_of_the_replaced_atom_Å": {"N": [1.88, 1.89, 1.92, 1.93]}, "by_charge": {"+1": {"no_atom_moved_in_this_functional": true, "nearest_atoms_Å": {"N": [2.03, 2.04, 2.07, 2.08]}, "guest_off_its_site_Å": 0.08, "largest_move_of_a_host_atom_Å": 0.18, "the_cell's_moment_μB": 0, "highest_filled_orbital": {"eV": -0.21, "percent_on_the_guest": 0}, "lowest_empty_orbital": {"eV": 4.28, "percent_on_the_guest": 77}}, "0": {"nearest_atoms_Å": {"N": [2.07, 2.1, 2.16, 2.18]}, "guest_off_its_site_Å": 0.22, "largest_move_of_a_host_atom_Å": 0.27, "percent_of_the_trapped_carrier_on_the_guest": 72}}}, "HSE06": {"moments_and_shares": "Hirshfeld's and Voronoi's, in our DFT code", "nearest_atoms_of_the_replaced_atom_Å": {"N": [1.88, 1.89, 1.92, 1.93]}, "by_charge": {"+1": {"nearest_atoms_Å": {"N": [2.03, 2.04, 2.06, 2.06]}, "guest_off_its_site_Å": 0.08, "largest_move_of_a_host_atom_Å": 0.17, "the_cell's_moment_μB": 0, "highest_filled_orbital": {"eV": -0.22, "percent_on_the_guest": 0}, "lowest_empty_orbital": {"eV": 5.22, "percent_on_the_guest": 45}}, "0": {"nearest_atoms_Å": {"N": [2.05, 2.08, 2.15, 2.16]}, "guest_off_its_site_Å": 0.22, "largest_move_of_a_host_atom_Å": 0.26, "the_cell's_moment_μB": 1, "moment_on_the_guest_μB": 0.5, "highest_filled_orbital": {"eV": 3.66, "percent_on_the_guest": 44}, "lowest_empty_orbital": {"eV": 5.34, "percent_on_the_guest": 9}}}}, "DD-RSH-CAM": {"moments_and_shares": "Hirshfeld's and Voronoi's, in our DFT code", "nearest_atoms_of_the_replaced_atom_Å": {"N": [1.88, 1.89, 1.92, 1.94]}, "by_charge": {"+1": {"nearest_atoms_Å": {"N": [2.02, 2.04, 2.05, 2.06]}, "guest_off_its_site_Å": 0.07, "largest_move_of_a_host_atom_Å": 0.16, "the_cell's_moment_μB": 0, "highest_filled_orbital": {"eV": -0.22, "percent_on_the_guest": 0}, "lowest_empty_orbital": {"eV": 6.09, "percent_on_the_guest": 12}}, "0": {"nearest_atoms_Å": {"N": [2.05, 2.08, 2.16, 2.17]}, "guest_off_its_site_Å": 0.22, "largest_move_of_a_host_atom_Å": 0.26, "the_cell's_moment_μB": 1, "moment_on_the_guest_μB": 0.51, "highest_filled_orbital": {"eV": 3.81, "percent_on_the_guest": 45}, "lowest_empty_orbital": {"eV": 6.14, "percent_on_the_guest": 6}}}}}, "structure": {"host": {"relaxed_in": "r²SCAN", "relaxed_by": "our DFT code", "cell": {"a": 10.17, "b": 6.315, "c": 7.464, "beta": 132.77}, "sites": [["In", "2a", 0, 0, 0], ["Al", "2a", 0.0872, 0, 0.6678], ["Al", "2a", 0.5008, 0, 0.0076], ["Al", "2a", 0.5767, 0, 0.6676], ["Al", "4b", 0.2497, 0.2528, 0.5039], ["Al", "4b", 0.3373, 0.2498, 0.1753], ["N", "2a", 0.2086, 0, 0.0022], ["N", "2a", 0.277, 0, 0.6695], ["N", "2a", 0.6919, 0, 0.0059], ["N", "2a", 0.7506, 0, 0.6437], ["N", "4b", 0.0273, 0.2674, 0.1858], ["N", "4b", 0.439, 0.2528, 0.5054]], "starting_structure": "an ordered model of a disordered alloy, made by putting other elements into a structure from the Materials Project or the Crystallography Open Database and relaxing it with the learned potential PET-OMat"}, "defect_in_r²SCAN": {"supercell_vectors_Å": [[-5.07, 6.315, 5.478], [5.07, 6.315, -5.478], [-5.1, 6.315, -5.481]], "the_16_nearest_atoms_from_the_guest_by_charge_Å": {"+1": [["N", -0.38, -1.71, -1.02], ["N", 2.04, -0.13, 0.05], ["N", -0.61, 0.0, 1.98], ["N", -0.6, 1.71, -1.02], ["N", -3.05, 0.1, 0.06], ["Al", -2.52, 0.0, 1.85], ["Al", -2.55, 1.61, -0.96], ["In", -2.52, -1.63, -1.0], ["Al", 0.14, 1.59, 2.76], ["Al", 0.02, -1.63, 2.76], ["Al", 0.08, 3.2, -0.01], ["Al", 2.65, -0.03, 1.83], ["Al", 0.08, -3.23, 0.0], ["Al", 2.64, -1.62, -0.94], ["In", 2.66, 1.59, -0.99], ["Al", 0.0, 1.6, -2.85]], "0": [["N", -0.54, -0.07, 2.0], ["N", -0.56, 1.68, -1.13], ["N", -0.23, -1.83, -1.13], ["N", 2.17, -0.26, 0.0], ["N", -2.96, 0.03, -0.01], ["Al", -2.44, -0.08, 1.8], ["In", -2.34, -1.7, -1.05], ["Al", -2.47, 1.54, -1.04], ["Al", 0.26, 1.51, 2.69], ["Al", 0.19, 3.09, -0.08], ["Al", 0.12, -1.7, 2.7], ["Al", 2.75, -0.12, 1.74], ["In", 2.73, 1.47, -1.01], ["Al", 0.1, 1.52, -2.91], ["Al", 0.2, -3.3, -0.08], ["Al", 2.72, -1.71, -1.0]]}}}, "notes": {"on all the methods": ["Charges from +1 to −3 were calculated, in a supercell of 64 atoms whose images lie 9.8 Å apart. There, at one mean-value k-point, away from Γ, VASP relaxed 99 defect structures with PBEsol, and then, with r²SCAN, the best at each charge that the defect held. A relaxation stops, often at its first step in the second functional, once it is predicted to gain under 4 meV more in the first or 8 meV in the second (16 after its first step), and that gain is counted. One that runs out of steps may have up to 50 meV left. The size correction (after Kumagai and Oba) uses a static permittivity of 8.3 to 9.5 by axis. Of the structures in PBEsol, 8 began from random distortions on the reported site, at charges of +1 and 0. Where PBEsol left other forms near the best there, the lowest few were relaxed in r²SCAN too. Last, three in PBEsol began from the best structure of a nearby charge. That stage found no clearly lower state that is counted. Each of three sites of Al had its own search through the charges. The numbers here are for the site Al5, on which the defect costs least in r²SCAN, to within 0.05 eV, at a charge of 0. Of the five sites that Al has, only three were calculated.", "The levels on the other sites are only for information, and are from r²SCAN's energies in the first supercell, counted from HSE06's valence-band top. On Al1 it costs 0.02 eV more in mid-gap, and has (+1/0) at 3.85 eV. On Al4 it costs 0.16 eV more in mid-gap, and has (+1/0) at 3.95 eV.", "Only the nearest neighbours are listed, so longer bonds may be left out.", "An element's sites are numbered in the order in which the structure lists them.", "Every value leaves out spin–orbit coupling, which in r²SCAN hardly changes the host's gap.", "The host was relaxed with its symmetry kept. On a coarser k-mesh that both codes took, VASP's gap with the supercell's PAW files differs from our DFT code's in HSE06 by −0.011 eV (−0.2%), and in DD-RSH-CAM by −0.041 eV (−0.8%). The conduction-band bottom is set by our DFT code's gap, so depths below it from VASP's cells would change by as much against VASP's own.", "DD-RSH-CAM's share of exact exchange comes from the electronic permittivity in r²SCAN, and wasn't made self-consistent. Fitted to the screening in the random-phase approximation on r²SCAN's bands, its inverse range is 1.43 Å⁻¹.", "The search can still miss a lower structure. In 91 settled defects of a random sample, twelve further random starting structures at each charge that they held lowered the least energy at some Fermi level by over 0.1 eV in 11, in r²SCAN's first supercell. The median of those falls was 0.4 eV (17% of the gap), and the largest 1.9 eV. Counting unstable charges too, 27 of 424 states fell by over 0.1 eV. This record's values include no such further random structures.", "To scale any error here, 0.1 eV is 2.2% of this crystal's gap in HSE06. The tests and other runs of ours that the methods' notes cite mostly used earlier builds of the programs."], "on r²SCAN": ["Aligned by the mean electrostatic potential, HSE06's valence-band top lies 0.63 eV below r²SCAN's, and its conduction-band bottom 0.09 eV above r²SCAN's, whose gap is 3.81 eV with the supercell's settings. Unless it is said below, a deep level stays put while those edges move, so its depth changes by that edge's shift.", "With r²SCAN, VASP also relaxed the states that are stable or nearly so in a larger supercell, of 128 atoms whose images lie 12.0 Å apart, and corrected them likewise. That changed their energies by +0.01 eV at +1 and +0.02 eV at 0 with the electron trapped. The results include those changes, while the structures and the relaxation that follows a capture are the first cell's. Any other charge takes the change of the nearest one that was repeated without a trapped carrier. Counting from the valence-band top, the first cell alone gave (+1/0) at 3.87 eV.", "At the level (+1/0) the electron is localised on a single Zr (one with 5 N neighbours). Its energy is taken from the orbital that it fills, in the distorted cell with that orbital empty, since r²SCAN would spread it out, and moves with the conduction-band bottom from r²SCAN to HSE06. It isn't known whether the defect can turn negative, since no starting structure put a second electron into the first one's distortion.", "At a charge of +1, it has 4 N at 2.03 to 2.08 Å, where Al had 4 N at 1.88 to 1.93 Å. At a charge of 0 the defect has the localised electron. 72% of its orbital is on one Zr. The Zr's 5 bonds to N, of 2.03 to 3.05 Å, change by between −0.09 and +0.14 Å.", "By these energies the crystal can't form from N₂ at 1000 K and 1 bar (−1.03 eV for N), so, of the growths that its competing phases allow, the one that needs the least of that gas is taken, whether or not it is the best. These energies put the crystal 45 meV per atom above its competing phases of other formulas, so it is taken as level with them, which narrows the chemical potentials' range or fixes them.", "At a charge of 0 the defect can capture a hole from the valence-band top, which frees 3.89 eV. The atoms then move, by 2.0 amu^½ Å in mass-weighted distance, and give 0.77 eV to phonons, so the emission peaks at 3.11 eV. Of that relaxation, 0.24 eV is the correction for the cell's size, mostly for the ions' polarisation beyond it. The motion and its forces are only those within the cell. By the forces that set off that motion, the phonons' mean energy is 73 meV, and so the Huang–Rhys factor is 11. That makes the band 0.56 eV wide at half its height in the cold, and 0.59 eV at 300 K. The two states' parabolas cross 3.1 eV up, which is the classical barrier to capture without light. Any error in HSE06's gap passes into these energies. Stiff modes rule the phonons' mean energy, so the Huang–Rhys factor is a lower bound. This isn't the light of a transition within Zr's own d or f shells, which wasn't calculated. In our tests of an earlier version of this method in GaN, emission peaks were 0.15 to 0.9 eV too low, or 4 to 26% of its gap.", "Where Zr has a partly filled d or f shell, its levels are less sure, since r²SCAN misplaces such a shell.", "With the Fermi level at the valence-band top, the formation energy is 13.05 eV at a charge of −2 and 18.97 eV at −3. By these runs those charges are never stable, and in a larger cell the defect may not keep them.", "With the Fermi level less than 1.19 eV above the valence-band top its energy is below zero, so it would form until it had pushed the Fermi level back.", "HSE06 often makes so wide a gap too narrow, by a few tenths of an eV or, in the widest, by over 2 eV, so levels may lie further from one edge or both than is given, and one just inside the true gap may be missed. The edges' error also passes into the formation energies of charged states, and of those with a shallow or localised carrier.", "The chemical potentials rest on energies at 0 K in r²SCAN, by our DFT code, of the elements, the host and any competing phases, each relaxed within its symmetry and searched for lower magnetic states in small cells. Those phases were picked from lists of known and predicted crystals by earlier calculations and learned potentials' estimates, so one may have been missed. Unmeasured cells that seem to be only the host with a little of the guest weren't counted."], "on HSE06": ["Our DFT code then relaxed the perfect cell and six of the defect's structures in HSE06, on the same lattice. The perfect cell's atoms moved by up to 0.01 Å, which gained 0.01 eV, and the defect's structures were given the same moves beforehand. The valence-band top and the gap of 4.54 eV are HSE06's by our DFT code for the crystal's own cell, whose atoms were relaxed likewise, but on a k-mesh and with its symmetry kept. That widened the gap by 0.01 eV.", "At each structure's end our DFT code searched for a lower electronic state, with the net spin free. The atoms were held in that search, so it can miss a state that is lower only once they have moved. For the states that count it found none more than 0.03 eV lower.", "With r²SCAN, VASP also relaxed the states that are stable or nearly so in a larger supercell, of 128 atoms whose images lie 12.0 Å apart, and corrected them likewise. That changed their energies by +0.01 eV at +1 and +0.02 eV at 0. HSE06 wasn't run in that cell, and its energies at those charges are given the same changes. Any other charge takes the change of the nearest one that was repeated without a trapped carrier. Where its own electron is spread and not trapped, that state takes the change of the one without it.", "As the Fermi level rises through the gap, the defect's charge goes from +1 to 0. (+1/0) lies 4.23 eV above the valence-band top and 0.31 eV below the conduction-band bottom. No negative state was found to be stable in the gap (but no starting structure put a second electron into the first one's distortion).", "Counting from the valence-band top, the study from r²SCAN's energies, in HSE06's gap of 4.53 eV on r²SCAN's structure, has (+1/0) at 3.89 eV. That study's energy at a charge of 0 isn't plain r²SCAN's, whose self-interaction tends to spread a carrier. The trapped electron's energy is taken from its orbital, as calculated in the same structure without that carrier.", "At a charge of +1, it has 4 N at 2.03 to 2.06 Å, where Al had 4 N at 1.89 to 1.93 Å. At a charge of 0, with one unpaired electron and 50% of the atoms' spin on one Zr, it has 4 N at 2.05 to 2.16 Å, where Al had 4 N at 1.89 to 1.93 Å.", "The defect's own relaxation in HSE06 gained 0.00 eV at +1, 0.02 eV at 0, 0.01 eV at −1, 0.01 eV at −2 and 0.02 eV at −3. With self-interaction taken out, the study in r²SCAN traps an electron 0.64 eV from the conduction-band bottom, at a charge of 0. Methods can differ by half an eV or more on such a carrier, even on one structure.", "At a charge of 0 the defect can capture a hole from the valence-band top, which frees 4.23 eV. The atoms then move, by 2.2 amu^½ Å in mass-weighted distance, and give 0.86 eV to phonons, so the emission peaks at 3.37 eV. Of that relaxation, 0.24 eV is the correction for the cell's size, mostly for the ions' polarisation beyond it. The motion and its forces are only those within the cell. By the forces that set off that motion, the phonons' mean energy is 72 meV, and so the Huang–Rhys factor is 12. That makes the band 0.58 eV wide at half its height in the cold, and 0.62 eV at 300 K. The two states' parabolas cross 3.3 eV up, which is the classical barrier to capture without light. Any error in HSE06's gap passes into these energies. Stiff modes rule the phonons' mean energy, so the Huang–Rhys factor is a lower bound. This isn't the light of a transition within Zr's own d or f shells, which wasn't calculated. This hybrid's light, as it's calculated here, wasn't checked against measurement.", "Where Zr has a partly filled d or f shell, its levels are less sure, since its starting structures and spins come from semilocal functionals, and a hybrid too can misplace such a shell.", "HSE06 often makes so wide a gap too narrow, by a few tenths of an eV or, in the widest, by over 2 eV, so levels may lie further from one edge or both than is given, and one just inside the true gap may be missed."], "on DD-RSH-CAM": ["Our DFT code then relaxed the perfect cell and seven of the defect's structures in DD-RSH-CAM, on the same lattice. The perfect cell's atoms moved by up to 0.01 Å, which gained 0.01 eV, and the defect's structures were given the same moves beforehand. The valence-band top and the gap of 5.22 eV are DD-RSH-CAM's by our DFT code for the crystal's own cell, whose atoms were relaxed likewise, but on a k-mesh and with its symmetry kept. That widened the gap by 0.01 eV. DD-RSH-CAM's share of exact exchange falls from 100% at short range to 22% at long range, which is the inverse of the crystal's electronic permittivity, and is half way between at 0.3 Å.", "At each structure's end our DFT code searched for a lower electronic state, with the net spin free. The atoms were held in that search, so it can miss a state that is lower only once they have moved. For the states that count it found none more than 0.03 eV lower.", "With r²SCAN, VASP also relaxed the states that are stable or nearly so in a larger supercell, of 128 atoms whose images lie 12.0 Å apart, and corrected them likewise. That changed their energies by +0.01 eV at +1 and +0.02 eV at 0. DD-RSH-CAM wasn't run in that cell, and its energies at those charges are given the same changes. Any other charge takes the change of the nearest one that was repeated without a trapped carrier. Where its own electron is spread and not trapped, that state takes the change of the one without it.", "As the Fermi level rises through the gap, the defect's charge goes from +1 to 0. (+1/0) lies 4.78 eV above the valence-band top and 0.44 eV below the conduction-band bottom. No negative state was found to be stable in the gap (but no starting structure put a second electron into the first one's distortion).", "Counting from the valence-band top, the study from r²SCAN's energies, in HSE06's gap of 4.5 eV, has (+1/0) at 3.89 eV. That puts (+1/0) 0.64 eV below HSE06's conduction-band bottom. That study's energy at a charge of 0 isn't plain r²SCAN's, whose self-interaction tends to spread a carrier. The trapped electron's energy is taken from its orbital, as calculated in the same structure without that carrier.", "At a charge of +1, it has 4 N at 2.02 to 2.06 Å, where Al had 4 N at 1.88 to 1.94 Å. At a charge of 0, with one unpaired electron and 51% of the atoms' spin on one Zr, it has 4 N at 2.05 to 2.17 Å, where Al had 4 N at 1.88 to 1.94 Å.", "The defect's own relaxation in DD-RSH-CAM gained 0.01 eV at +1, 0.02 eV at 0, 0.01 eV at −1, 0.02 eV at −2 and 0.03 eV at −3. With self-interaction taken out, the study in r²SCAN traps an electron 0.64 eV from the conduction-band bottom, at a charge of 0. Methods can differ by half an eV or more on such a carrier, even on one structure.", "At a charge of 0 the defect can capture a hole from the valence-band top, which frees 4.78 eV. The atoms then move, by 2.2 amu^½ Å in mass-weighted distance, and give 0.88 eV to phonons, so the emission peaks at 3.89 eV. Of that relaxation, 0.25 eV is the correction for the cell's size, mostly for the ions' polarisation beyond it. The motion and its forces are only those within the cell. By the forces that set off that motion, the phonons' mean energy is 73 meV, and so the Huang–Rhys factor is 12. That makes the band 0.60 eV wide at half its height in the cold, and 0.63 eV at 300 K. The two states' parabolas cross 4.3 eV up, which is the classical barrier to capture without light. Any error in DD-RSH-CAM's gap passes into these energies. Stiff modes rule the phonons' mean energy, so the Huang–Rhys factor is a lower bound. This isn't the light of a transition within Zr's own d or f shells, which wasn't calculated. This hybrid's light, as it's calculated here, wasn't checked against measurement.", "Where Zr has a partly filled d or f shell, its levels are less sure, since its starting structures and spins come from semilocal functionals, and a hybrid too can misplace such a shell."]}, "run_times": ["HSE06 single point, with a search for lower states, in our DFT code, 2 runs (64 atoms): 49 to 89 s each on 8 vCPUs (AMD EPYC).", "HSE06 relaxation, with a search for lower states, in our DFT code, 7 runs (64 atoms): 68 to 582 s each on 8 vCPUs (AMD EPYC, Intel Xeon).", "HSE06 band edges of the host in our DFT code (16 atoms): 20 s on 16 vCPUs (AMD EPYC).", "HSE06 relaxation of the host's own cell in our DFT code (16 atoms): 82 s on 8 vCPUs (Intel Xeon).", "HSE06 band edges of the host in our DFT code (16 atoms): 69 s on 8 vCPUs (Intel Xeon).", "DD-RSH-CAM single point, with a search for lower states, in our DFT code, 2 runs (64 atoms): 57 to 201 s each on 8 vCPUs (AMD EPYC).", "DD-RSH-CAM relaxation, with a search for lower states, in our DFT code, 8 runs (64 atoms): 85 to 2,453 s each on 8 vCPUs (AMD EPYC, Intel Xeon).", "DD-RSH-CAM band edges of the host in our DFT code (16 atoms): 29 s on 16 vCPUs (AMD EPYC).", "DD-RSH-CAM relaxation of the host's own cell in our DFT code (16 atoms): 123 s on 8 vCPUs (Intel Xeon).", "DD-RSH-CAM band edges of the host in our DFT code (16 atoms): 55 s on 8 vCPUs (Intel Xeon).", "HSE06 single point of a reference in our DFT code, 2 runs (1 to 2 atoms): 12 to 71 s each on 8 vCPUs (AMD EPYC, Intel Xeon).", "r²SCAN single point, with a search for lower states, in our DFT code, 3 runs (64 atoms): 17 to 49 s each on 8 vCPUs (AMD EPYC, Intel Xeon).", "r²SCAN single point of a reference in our DFT code, 2 runs (1 to 2 atoms): 3 to 12 s each on 8 vCPUs (AMD EPYC, Intel Xeon)."]}